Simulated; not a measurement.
{"formula": "La6Os2PtBr3", "space_group": "C2/m", "property": "electric field gradients and quadrupole couplings", "method": {"name": "r²SCAN+rVV10", "program": "dft", "known_error": "These runs use's own PAW data, which differ from the ground state's."}, "notes": ["The gradients are for atoms at rest. Vzz is the tensor's principal value of largest size. A coupling is the size of eQVzz/h, for the isotope's tabulated quadrupole moment Q (Stone, IAEA, INDC(NDS)-0833, 2021). A site's number counts its element's sites in the structure's order.", "Spin–orbit coupling is left out, which can move the gradients at and beside Os and Pt. In our tests it moved some heavy elements' by next to nothing, and Bi's in Bi₂Se₃ by over half.", "We haven't compared a gradient at Os with measurement, so the known error doesn't cover it."], "structure": {"cell": {"a": 7.234, "b": 12.536, "c": 8.165, "beta": 107.23}, "sites": [["La", "4i", 0.2795, 0, 0.8014], ["La", "8j", 0.239, 0.1728, 0.1985], ["Os", "4g", 0, 0.3334, 0], ["Pt", "2a", 0, 0, 0], ["Br", "2d", 0, 0.5, 0.5], ["Br", "4h", 0, 0.1672, 0.5]], "relaxed_in": "r²SCAN+rVV10", "starting_structure": "a calculated one from the Alexandria database"}, "values": {"sites": {"La1": {"Vzz_1e21_V_per_m2": -2.78, "asymmetry": 0.17, "isotope": "139La", "quadrupole_coupling_size_MHz": 13.9, "highest_NQR_line_MHz": 2.96}, "La2": {"Vzz_1e21_V_per_m2": -2.86, "asymmetry": 0.12, "isotope": "139La", "quadrupole_coupling_size_MHz": 14.3, "highest_NQR_line_MHz": 3.05}, "Os": {"Vzz_1e21_V_per_m2": -17.5, "asymmetry": 0.01, "Vzz_axis": "at 57° to its shortest bond (to La)", "isotope": "189Os", "quadrupole_coupling_size_MHz": 364, "highest_NQR_line_MHz": 182}, "Pt": {"Vzz_1e21_V_per_m2": null}, "Br1": {"Vzz_1e21_V_per_m2": 2.28, "asymmetry": 0.32, "isotope": "79Br", "quadrupole_coupling_size_MHz": 17.1, "highest_NQR_line_MHz": 8.67}, "Br2": {"Vzz_1e21_V_per_m2": 2.09, "asymmetry": 0.05, "isotope": "79Br", "quadrupole_coupling_size_MHz": 15.6, "highest_NQR_line_MHz": 7.81}}}, "ground_state": {"method": "r²SCAN+rVV10", "program": "dft", "energy_above_hull_meV_per_atom": 0, "magnetic_order": "none"}, "notes_on_the_results": {"notes": ["In 10²¹ V/m², Vzz comes out as −20.8 (asymmetry 0.02) at Pt. That isn't given as a value, since it's what is left of large parts that cancel, on which our codes have disagreed.", "By Löwdin's projections in the DFT code, Os's d orbitals hold 7.28 electrons, and dxy + dx²−y² − (dxz + dyz)/2 − dz² is −0.01, with z along the axis of Vzz. These counts move charge from anions to cations, so they compare only between sites with like neighbours, and to about 0.03 electron. A positive imbalance makes Vzz more positive, but uneven p orbitals, which aren't counted, often outweigh it.", "At La1, La2, Br1 and Br2, a coarser mesh of k-points may change the gradient by up to a quarter, or by 0.04 × 10²¹ V/m² where it is small."]}, "run_times": {"this_property": ["r²SCAN+rVV10 single point with electric field gradients (12 atoms, 567 k-points): 2.6 min on 4 vCPUs (Intel Xeon).", "r²SCAN+rVV10 single point with electric field gradients on a coarser k-mesh as a check (12 atoms, 294 k-points): 3.1 min on 4 vCPUs (Intel Xeon).", "r²SCAN+rVV10 single point (12 atoms, 294 k-points): 37 s on 16 vCPUs (Intel Xeon).", "Together these used 33 vCPU-minutes."]}}